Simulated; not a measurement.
{"formula": "V4Cr2C3S3", "space_group": "C2/c", "property": "plasma frequency and Fermi velocity", "method": {"name": "r²SCAN", "program": "The DFT code and BoltzTraP2 26.3.1", "known_error": "In our tests on 28 metals, its plasma frequencies missed the measured ones by 13% in the median and were mostly too high, most of all in the magnets Fe and FeSn, at 1.7 and 2.6 times the measured."}, "notes": ["BoltzTraP2 interpolated the bands from 604 irreducible k-points. The sums over the Fermi surface are at 300 K, without spin–orbit coupling. The plasma frequency is Drude's, unscreened. All electrons are taken to have one mean free path λ, which isn't calculated. Correlations that make electrons heavier are left out.", "These are the figures of the magnetic order that is given, and can change much with that order.", "The remaining notes are on the crystal's structure and ground state.", "r²SCAN can give a metal moments that are too large, or that the real one lacks, and can choose the wrong order.", "r²SCAN puts the magnetic metals Cr, Fe and Co too low in energy beside many of their compounds, so this crystal's energy above the hull may be too high."], "caution": "Some of these results are doubtful; see the notes after them.", "values": {"plasma_frequency_eV": 0.54, "rms_fermi_velocity_1e5_m_per_s": 1.22, "resistivity_times_mean_free_path_1e-16_ohm_m2": 275, "lowest_plasma_frequency_eV": 0.5, "highest_plasma_frequency_eV": 0.58, "resistivity_times_mean_free_path_along_best_axis_1e-16_ohm_m2": 243, "resistivity_times_mean_free_path_along_worst_axis_1e-16_ohm_m2": 297}, "structure": {"cell": {"a": 9.48, "b": 5.478, "c": 11.08, "beta": 106.65}, "sites": [["V", "8f", 0.1152, 0.0835, 0.095], ["V", "8f", 0.2186, 0.084, 0.405], ["Cr", "8f", 0.052, 0.4167, 0.9059], ["C", "4c", 0.25, 0.25, 0], ["C", "8f", 0.0828, 0.251, 0.5], ["S", "4e", 0, 0.9116, 0.25], ["S", "8f", 0.1639, 0.4193, 0.2495]], "relaxed_in": "r²SCAN", "starting_structure": "a calculated one from the Open Quantum Materials Database"}, "ground_state": {"method": "r²SCAN", "program": "dft", "energy_above_hull_meV_per_atom": 161, "magnetic_order": "antiferromagnetic"}, "notes_on_the_results": {"notes": ["The plasma frequency is 0.58 eV at 19° from [10−1], 0.55 along b and 0.50 at 10° from [101], with a root mean square of 0.54. On their own k-mesh, these sums have 0.086 states per eV and atom at the Fermi level.", "The resistivity times λ is 243 × 10⁻¹⁶ Ω m² at 13° from [10−1], 290 along b and 297 at 4° from [101], with a harmonic mean of 275.", "In this method it has few carriers, whose number rests on a slight overlap of the bands, so these figures are only rough.", "The remaining notes are on the crystal's structure and ground state.", "The ground state's bands, in r²SCAN, touch or overlap only slightly, and that functional can close a real gap."]}, "run_times": {"this_property": ["r²SCAN single point with band energies, 6 runs (24 atoms, 324 k-points, spin-polarised): from 1.9 min (bands at 320 k-points) to 6.2 min (bands at 302 k-points) on 16 vCPUs, summing to 22 min.", "BoltzTraP2, band interpolation and Boltzmann transport, 3 runs (24 atoms, 20 bands): from 4 s (82 irreducible k-points) to 7 s (604 irreducible k-points) on 4 vCPUs (Intel Xeon), summing to 16 s.", "Together these used 6.0 vCPU-hours."]}}